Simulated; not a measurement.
{"formula": "Ag2TeSeS2", "space_group": "Cc", "property": "relaxed structure and formation energy", "method": {"name": "r²SCAN+rVV10", "program": "dft"}, "notes": ["A learned potential took the relaxation's first steps, and DFT finished it. No distortion of lower symmetry was looked for, except any that an order of spins or orbitals brings, so the crystal may be unstable against one.", "The values with spin–orbit coupling rest on a further run, with no atom moved. All the others leave it out.", "The hull is built from a list of measured and predicted phases of these elements, in the same method. Most of those were relaxed by a learned potential and then loosely by DFT, which in a few left the potential's cell as it was.", "In our tests the cohesive energies of 22 transition metals missed by 0.4 eV per atom on average, and a compound carries its elements' errors in proportion.", "A label such as Ag1 counts that element's sites, in the structure's order.", "Our list of phases has no other structure of this formula, so none was compared.", "r²SCAN+rVV10 puts Cu's and Ag's filled d levels too high, so such a compound's gap is typically 0.6 to 1.1 eV too narrow, and can close."], "values": {"formation_energy_eV_per_atom": -0.079, "energy_above_hull_meV_per_atom": 4, "cohesive_energy_eV_per_atom": 3.03, "band_gap_eV": 1.25, "gap_is_direct": true, "least_direct_gap_eV": 1.25, "density_g_per_cm3": 5.73, "volume_Å3_per_atom": 23.49, "magnetic_order": "none", "formation_energy_with_spin_orbit_eV_per_atom": -0.073, "band_gap_with_spin_orbit_eV": 1.19, "least_direct_gap_with_spin_orbit_eV": 1.22, "dimensions_of_bonding": 3, "is_polar": true, "nearest_neighbours_Å": {"Te–S": 2.37, "Ag–S": 2.49, "Te–Se": 2.56}, "neighbours": {"Ag1": "3 S (1 at 2.49, 1 at 2.57 and 1 at 2.67 Å) and 1 Se at 2.78 Å [AgS₃Se, with angles of 96 to 148°]", "Ag2": "2 S at 2.58 and 2.75 Å and 2 Se at 2.61 and 2.66 Å [AgS₂Se₂, with angles of 97 to 148°]", "Te": "2 S at 2.37 and 2.40 Å and 1 Se at 2.56 Å [TeS₂Se trigonal pyramid]", "Se": "1 Te at 2.56 Å and 3 Ag (1 at 2.61, 1 at 2.66 and 1 at 2.78 Å)", "S1": "1 Te at 2.37 Å and 2 Ag at 2.49 and 2.58 Å", "S2": "1 Te at 2.40 Å and 3 Ag (1 at 2.57, 1 at 2.67 and 1 at 2.75 Å)"}, "shortest_distances_of_other_pairs_Å": {"Ag–Ag": 3.84}, "lowest_mixture_of_other_formulas": [{"formula": "Ag2TeS3", "space_group": "Cc", "share_of_atoms": 0.667, "formation_energy_eV_per_atom": -0.085, "structure_is_from": "the Materials Project"}, {"formula": "AgSe2", "space_group": "Pa-3", "share_of_atoms": 0.167, "formation_energy_eV_per_atom": -0.088, "structure_is_by_analogy": true}, {"formula": "Ag2Se", "space_group": "P2_12_12_1", "share_of_atoms": 0.083, "formation_energy_eV_per_atom": -0.125, "structure_is_from": "the Materials Project"}, {"formula": "Te2Se", "space_group": "C2", "share_of_atoms": 0.083, "formation_energy_eV_per_atom": -0.019, "structure_is_from": "our own calculations"}], "energy_above_that_mixture_meV_per_atom": 4}, "structure": {"cell": {"a": 6.914, "b": 11.698, "c": 7.615, "beta": 113.77}, "sites": [["Ag", "4a", 0, 0.0663, 0], ["Ag", "4a", 0.0066, 0.2803, 0.4953], ["Te", "4a", 0.0223, 0.4003, 0.9991], ["Se", "4a", 0.2694, 0.116, 0.6681], ["S", "4a", 0.2272, 0.2358, 0.1386], ["S", "4a", 0.2601, 0.4576, 0.698]], "relaxed_in": "r²SCAN+rVV10", "before_relaxation": {"source": "a calculated one from the Open Quantum Materials Database", "space_group": "Cc", "cell": {"a": 7.077, "b": 11.824, "c": 8.082, "beta": 115.85}, "sites": [["Ag", "4a", 0, 0.0548, 0], ["Ag", "4a", 0.0151, 0.2866, 0.4808], ["Te", "4a", 0.033, 0.392, 0.9875], ["Se", "4a", 0.2872, 0.1235, 0.647], ["S", "4a", 0.2374, 0.2254, 0.1086], ["S", "4a", 0.2714, 0.465, 0.6796]]}}, "notes_on_the_results": {"notes": ["Through its 1 Se and 3 S, Ag1 shares corners with 7 Ag (Ag–S/Se–Ag 90 to 156°) and 4 Te. Through its 2 Se and 2 S, Ag2 shares corners with 7 Ag (Ag–S/Se–Ag 90 to 156°) and 4 Te. Through its 1 Se and 2 S, Te shares corners with 8 Ag.", "The formation energy is relative to fcc Ag, trigonal Te, trigonal Se and orthorhombic S₈.", "No moments survive from a start with parallel spins.", "The band gap is direct, at Γ."], "on_the_method": {"known_error": "On compounds with a large volume per atom in our tests, it missed measured formation enthalpies by 0.06 eV per atom and volumes by 1.7% on average. Its competing phases and elements may have used any of our builds. Put on one zero, their energies agreed within 0.13 meV per atom in nine of ten, but about one magnetic run in fifty ended in another state."}}, "run_times": {"relaxation_and_ground_state": ["The learned potential PET-MAD, first guess at the structure, which DFT may not use (12 atoms): 14 s on 4 vCPUs (AMD EPYC).", "r²SCAN+rVV10 single point, 2 runs (12 atoms): 11 s (3×3×3 k-mesh) and 22 s (32 k-points, spin-polarised) on 4 vCPUs (AMD EPYC).", "r²SCAN+rVV10 single point (12 atoms, 160 k-points): 13 s on 16 vCPUs (AMD EPYC).", "r²SCAN+rVV10 relaxation, 2 runs (12 atoms, 32 k-points): 9 s (2 steps) and 15 s (8 steps) on 16 vCPUs (AMD EPYC).", "r²SCAN+rVV10 single point with band energies (12 atoms, 32 k-points, bands at 83 k-points): 16 s on 16 vCPUs (AMD EPYC).", "r²SCAN+rVV10 single point with band energies (12 atoms, 32 k-points, bands at 14 k-points): 17 s on 4 vCPUs (AMD EPYC).", "r²SCAN+rVV10+SOC single point with band energies (12 atoms, 3×3×3 k-mesh, bands at 10 k-points): 15 s on 16 vCPUs (AMD EPYC).", "r²SCAN+rVV10+SOC single point with band energies (12 atoms, 3×3×3 k-mesh, with a search for the band edges over many further k-points): 66 s on 16 vCPUs (Intel Xeon).", "Together these used 40 vCPU-minutes."]}}